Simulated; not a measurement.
{"formula": "CoNi2IrAl4", "space_group": "R-3m", "property": "relaxed structure and formation energy", "method": {"name": "r²SCAN", "program": "dft", "known_error": "On magnetic metals in our tests, it missed measured formation enthalpies by 0.08 eV per atom and volumes by 2% on average. Its competing phases and elements may have used any of our builds. Put on one zero, their energies agreed within 0.13 meV per atom in nine of ten, but about one magnetic run in fifty ended in another state."}, "notes": ["A learned potential took the relaxation's first steps, and DFT finished it. No distortion of lower symmetry was looked for, except any that an order of spins or orbitals brings, so the crystal may be unstable against one.", "The values with spin–orbit coupling rest on a further run, with no atom moved and the spins started along c. All the others leave it out.", "The hull is built from a list of measured and predicted phases of these elements, in the same method. Most of those were relaxed by a learned potential and then loosely by DFT, which in a few left the potential's cell as it was.", "In our tests the cohesive energies of 22 transition metals missed by 0.4 eV per atom on average, and a compound carries its elements' errors in proportion.", "The states at the Fermi level are averaged over about 0.1 eV.", "A label such as Al1 counts that element's sites, in the structure's order.", "Our list of phases has no other structure of this formula, so none was compared.", "r²SCAN puts the magnetic metals Cr, Fe and Co too low in energy beside many of their compounds, so one that has been made can seem unstable, most of all where that element is among its competing phases. In our tests, the formation energies of CoSb, Co₂P, Zr₂Co, HfCo₂, FeGe, FeSi and Cr₃Si lay about 0.1 to 0.2 eV per atom above measured ones, but those of Pt's alloys with Cr or Fe (CrPt₃, FePt, FePt₃ and Fe₃Pt) lay about as far below.", "r²SCAN can give a metal moments that are too large, or that the real one lacks, and can choose the wrong order."], "values": {"formation_energy_eV_per_atom": -0.714, "energy_above_hull_meV_per_atom": 32, "cohesive_energy_eV_per_atom": 5.15, "band_gap_eV": 0.0, "states_at_fermi_level_per_eV_per_atom": 0.36, "unenhanced_sommerfeld_coefficient_mJ_per_K2_per_mol_of_atoms": 0.84, "density_g_per_cm3": 8.05, "volume_Å3_per_atom": 12.29, "magnetic_order": "ferromagnetic", "kind_of_order_is_decided_in_this_method": true, "net_moment_μB_per_formula_unit": 2.0, "formation_energy_with_spin_orbit_eV_per_atom": -0.707, "band_gap_with_spin_orbit_eV": 0.0, "states_at_fermi_level_with_spin_orbit_per_eV_per_atom": 0.37, "dimensions_of_bonding": 3, "is_polar": false, "nearest_neighbours_Å": {"Co–Al": 2.46, "Ni–Al": 2.47, "Ir–Al": 2.54}, "neighbours": {"Co": "8 Al (2 at 2.46 and 6 at 2.50 Å) and 6 Ni at 2.91 Å", "Ni": "8 Al at 2.47 to 2.57 Å, 3 Ir at 2.90 Å and 3 Co at 2.91 Å", "Ir": "8 Al (6 at 2.54 and 2 at 2.57 Å) and 6 Ni at 2.90 Å", "Al1": "1 Co at 2.46 Å, 4 Ni (3 at 2.50 and 1 at 2.57 Å), 3 Ir at 2.54 Å and 6 Al (3 at 2.91 and 3 at 2.97 Å)", "Al2": "4 Ni (1 at 2.47 and 3 at 2.54 Å), 3 Co at 2.50 Å, 1 Ir at 2.57 Å and 6 Al (3 at 2.85 and 3 at 2.91 Å)"}, "lowest_mixture_of_other_formulas": [{"formula": "NiAl", "space_group": "Pm-3m", "share_of_atoms": 0.5, "formation_energy_eV_per_atom": -0.676, "structure_is_from": "the Materials Project"}, {"formula": "CoIrAl2", "space_group": "Fm-3m", "share_of_atoms": 0.5, "formation_energy_eV_per_atom": -0.816, "structure_is_from": "the Materials Project"}], "energy_above_that_mixture_meV_per_atom": 32}, "structure": {"cell": {"a": 4.112, "c": 20.135}, "sites": [["Co", "3a", 0, 0, 0], ["Ni", "6c", 0, 0, 0.2497], ["Ir", "3b", 0, 0, 0.5], ["Al", "6c", 0, 0, 0.1223], ["Al", "6c", 0, 0, 0.3725]], "relaxed_in": "r²SCAN", "before_relaxation": {"source": "a calculated one from the Alexandria database", "space_group": "R-3m", "cell": {"a": 4.137, "c": 20.273}, "sites": [["Co", "3a", 0, 0, 0], ["Ni", "6c", 0, 0, 0.2502], ["Ir", "3b", 0, 0, 0.5], ["Al", "6c", 0, 0, 0.1217], ["Al", "6c", 0, 0, 0.372]]}}, "notes_on_the_results": {"notes": ["The formation energy is relative to ferromagnetic fcc Co (lower in r²SCAN than its usual form), ferromagnetic fcc Ni, fcc Ir and fcc Al."]}, "run_times": {"relaxation_and_ground_state": ["The learned potential PET-OMat, first guess at the structure, which DFT may not use (8 atoms): 7 s on 4 vCPUs (AMD EPYC).", "r²SCAN single point, 9 runs: from 5 s (8 atoms, 108 k-points, spin-polarised) to 22 s (8 atoms, 864 k-points, spin-polarised) on 4 vCPUs (AMD EPYC), summing to 1.9 min.", "r²SCAN single point, 8 runs (spin-polarised): from 10 s (16 atoms, 196 k-points, light settings) to 53 s (32 atoms, 400 k-points) on 16 vCPUs (AMD EPYC), summing to 2.6 min.", "r²SCAN relaxation (8 atoms, 500 k-points, spin-polarised, 5 steps): 11 s on 16 vCPUs (AMD EPYC).", "r²SCAN single point with band energies (8 atoms, 1,600 k-points, bands at 213 k-points, spin-polarised): 13 s on 16 vCPUs (AMD EPYC).", "r²SCAN single point with density of states (8 atoms, 196 k-points, 1,568-point k-mesh for the density of states, spin-polarised): 10 s on 16 vCPUs (AMD EPYC).", "r²SCAN+SOC single point with density of states (8 atoms, 196 k-points, 1,568-point k-mesh for the density of states): 22 s on 16 vCPUs (AMD EPYC).", "Together these used 65 vCPU-minutes."]}}